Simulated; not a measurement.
{"subject": "A step of wet etching: the Si–Si bond of SiH₂–SiH₂ in the ring SiH₂(SiH₂)₄, attacked in water by water, with 3 further water molecules", "context": "The cluster is a free molecule that stands for one site of amorphous silicon, with no lattice to hold it. The etchant is met in rinses and every aqueous bath. Clusters and etchants are crossed systematically, so this needn't be a workable etch, and one step's rate isn't a film's etch rate.", "cluster_smiles": "[SiH2]1[SiH2][SiH2:1][SiH2:2][SiH2]1", "etchant_smiles": "[OH2:3]", "numbered_atoms": "1 is the centre, 2 leaves it, and 3 or an atom like it attacks. Protons on N, O, S and halogens are free to move, so the names are of the starting forms.", "total_charge": 0, "method": {"search": "A learned potential (OrbMol-v2), with a correction for the solvent that we fitted to DFT, searched at random for the complexes, intermediates and saddles, with protons passing directly or by way of the other molecules. It kept only paths on which the named etchant breaks the named bond, though a water may bind the centre too, and which leave the cluster's other bonds whole. So an attack by another of the molecules, on another bond or on a capping group may be faster. Most of that search ran on a quicker network that we taught to copy the potential, which then refined the lowest. All structures are closed shells, so no path by way of radicals, or of the solid's own electrons and holes, was searched.", "structures_and_vibrations": "B3LYP-D4 in PySCF, in a C-PCM continuum of water with SMD's radii (but at least 2 Å for metals), then converged the lowest candidates, followed each saddle downhill to both its ends by relaxations in short steps, and gave the vibrations, by differences of its forces. Its basis is def2-SVP on H to F, and def2-TZVP on heavier atoms without the main groups' f functions, with diffuse functions on N, chalcogens and halogens. Every structure, vibration and energy here is from DFT or beyond. ", "energies": "Final energies are single points by PySCF, in the def2-TZVPD basis with density fitting, in SMD's continuum of water at 25 °C, with SMD18's radii for Br and I and at least 2 Å for each metal. Elements past Kr have def2's scalar-relativistic core potentials, and there is no other relativity, no spin–orbit coupling and no counterpoise correction. The second continuum is C-PCM, with 1.2 times the van der Waals radii (1.32 Å for H, and at least 2.4 Å for metals) and no surface tensions. The values in a vacuum are on the same structures. There most ions with two or more negative charges don't bind their last electrons, which only the basis holds in. CCSD(T) is a composite estimate of its basis limit in a vacuum, with ωB97M-V's solvation energy added: Hartree–Fock in quadruple zeta, MP2's correlation extrapolated from triple and quadruple zeta (both by PySCF), and Psi4's DLPNO-CCSD(T) less its local MP2 in triple zeta, with its normal cut-offs, but for a tight one on pairs and looser ones on triples. The bases are jun-cc-pV(n+d)Z for H, B to F and Al to Cl, cc-pwCVnZ for the d block, and aug-cc-pwCVnZ less its highest diffuse shell for the heavier p block, with core potentials from Cu on. The d block's outer cores and the heavier p block's d shells are correlated, and other cores are frozen. On 14 small reactions of ours, the local approximation was 0.014 eV (0.6% of their mean size) from canonical CCSD(T) on average, and at most 0.04 eV (3%), and bound every complex a little too weakly.", "charges_and_bond_orders": "Charges, Wiberg's bond orders (both in intrinsic atomic orbitals) and frontier levels are ωB97M-V's in SMD. Atoms are numbered by their lines in that point's own structure, and angles are in degrees.", "free_energies": "A free energy adds to each method's energy the zero-point and thermal terms of a rigid rotor and harmonic oscillator, with Grimme's free-rotor entropy for soft modes, at 1 mol/L. Each state is the lowest arrangement that was found for it, with no symmetry number or entropy of conformers, so values are for one bond. Changes of conformer and of hydrogen bonds, the moves of protons away from an intermediate's centre or within the reactants' and products' complexes, and a metal's uptake of water are all taken to be fast.", "barriers_and_rates": "The barrier is the largest rise in free energy along the path, from the separate reactants, their complex, or any intermediate that is reached before that rise's top. B3LYP-D4, with estimated thermal terms, judges which minima off the path are so reached. But where such a minimum seemed deep enough to raise the barrier, and its way in lay within about 30 kJ/mol of that top, ωB97M-V at 25 °C settles it for all methods. Every method's barrier is along the path that is lowest by ωB97M-V, which needn't be its own lowest. Rates are Eyring's, with no tunnelling or recrossing. The continuum is that of pure water at 25 °C at every temperature, which is a rough stand-in for a hot or concentrated bath, and its own entropy is counted in the energy. Bringing molecules together costs a gas's entropy here, so a barrier from the separate reactants probably grows too fast with temperature, by roughly 15 kJ/mol in 100 K, and these rates give no reliable activation energy."}, "known_errors": "These calculations missed their check against measurements, in every method. On 31 measured rates of molecules in water, ωB97M-V's barriers are 13 kJ/mol (17%) off on average, which is over a hundredfold in rate. It orders 49 of 53 clearly different pairs of molecules' rates rightly, but its differences are about as far off as the measured ones are large. Against 19 etch rates of Si, Ge and their compounds, each taken as one site's barrier, it's 27 kJ/mol (30%) off, and orders only 16 of 21 clear pairs rightly, so it doesn't predict selectivities. Its 22 activation energies are 30 kJ/mol (51%) too low on average. No molecule tested an oxidation, fluoride's attack on Si, or any bond of Si or Ge but Si–O, and nothing tested HfO₂, ZrO₂, a low-k film or any III–V compound but AlN. For Si–Si and Si–H bonds, ωB97M-V's barriers are 4 kJ/mol (5%) off on average against five etch rates of silicon, in baths with no oxidant. In our own tests, three new searches in place of the one, with an earlier and less thorough way of following them up, moved 102 barriers by 4 kJ/mol (6%) on average, 13 of them by over 10, and by at most 26. Converging and vibrating the structures again in a triple-zeta basis on every atom moved 21 smaller cases' barriers by 1.2 kJ/mol (1.4%) on average, and by at most 4. The forces leave out the grid's response. Adding it, on a finer grid, moved 34 structures' free energies by 0.3 kJ/mol on average (0.4% of a typical barrier), and by at most 3.", "separate_reactants": {"about": "The zero of every level is the cluster alone at 1 mol/L, and the etchant together with its waters at 13.8 mol/L, which is pure water's 55.3 shared among such clusters, each in the continuum.", "cluster": {"centre": "Si3", "centre's_charge": 0.21, "centre's_neighbours": [{"atoms": "Si3–Si4", "group": "SiH₂(Si), which leaves", "length_ang": 2.362, "bond_order": 1.0, "charge": 0.22}, {"atoms": "Si3–Si2", "group": "SiH₂(Si)", "length_ang": 2.353, "bond_order": 1.0, "charge": 0.22, "angle_from_the_leaving_atom": 105}, {"atoms": "Si3–H10", "group": "H", "length_ang": 1.488, "bond_order": 0.96, "charge": -0.1, "angle_from_the_leaving_atom": 113}, {"atoms": "Si3–H11", "group": "H", "length_ang": 1.489, "bond_order": 0.96, "charge": -0.11, "angle_from_the_leaving_atom": 109}], "highest_filled_eV": -9.359, "lowest_empty_eV": 0.738}, "etchant_with_its_waters": {"molecules": "4 H₂O", "highest_filled_eV": -11.552}}, "mechanism": "direct: no adduct of the new group was found to lie on the path", "lowest_path_found": [{"point": "the reactants' complex", "molecules": "Si₅H₁₀ + 4 H₂O", "free_energy_at_25_C_kJ_per_mol": {"ωB97M-V": 19.9, "PBE0-D3(BJ)": 23.2, "r²SCAN-D4": 21.9, "LC-ωPBE-D3(BJ)": 20.3, "CCSD(T)": 25.6, "ωB97M-V in C-PCM": 23.8}, "energy_without_thermal_terms_by_ωB97M-V_kJ_per_mol": -28.7, "centre": "Si3", "centre's_charge": 0.22, "centre's_neighbours": [{"atoms": "Si3–Si4", "group": "SiH₂(Si), which leaves", "length_ang": 2.357, "bond_order": 1.0, "charge": 0.21}, {"atoms": "Si3–Si2", "group": "SiH₂(Si)", "length_ang": 2.356, "bond_order": 1.0, "charge": 0.22, "angle_from_the_leaving_atom": 107}, {"atoms": "Si3–H14", "group": "H", "length_ang": 1.485, "bond_order": 0.96, "charge": -0.11, "angle_from_the_leaving_atom": 111}, {"atoms": "Si3–H15", "group": "H", "length_ang": 1.491, "bond_order": 0.96, "charge": -0.11, "angle_from_the_leaving_atom": 110}]}, {"point": "saddle 1", "what": "Between the two ends of its descents, Si3–O7 forms, Si3–Si4 breaks, H20 moves from O7 to O6 and H24 moves from O6 to O8.", "unstable_mode_per_cm": "507i", "that_mode_mostly_changes": ["O6–H24", "O8–H24"], "free_energy_at_25_C_kJ_per_mol": {"ωB97M-V": 116.2, "PBE0-D3(BJ)": 111.9, "r²SCAN-D4": 109.1, "LC-ωPBE-D3(BJ)": 125.3, "CCSD(T)": 136.1, "ωB97M-V in C-PCM": 128.0}, "energy_without_thermal_terms_by_ωB97M-V_kJ_per_mol": 75.1, "centre": "Si3", "centre's_charge": 0.7, "centre's_neighbours": [{"atoms": "Si3–Si4", "group": "SiH₂(Si), which leaves", "length_ang": 3.004, "bond_order": 0.36, "charge": -0.24}, {"atoms": "Si3–Si2", "group": "SiH₂(Si)", "length_ang": 2.346, "bond_order": 0.97, "charge": 0.14, "angle_from_the_leaving_atom": 79}, {"atoms": "Si3–O7", "group": "OH", "length_ang": 1.754, "bond_order": 0.55, "charge": -0.88, "hydrogen_bonds_accepted": 1, "angle_from_the_leaving_atom": 177}, {"atoms": "Si3–H14", "group": "H", "length_ang": 1.484, "bond_order": 0.91, "charge": -0.16, "angle_from_the_leaving_atom": 76}, {"atoms": "Si3–H15", "group": "H", "length_ang": 1.476, "bond_order": 0.92, "charge": -0.16, "angle_from_the_leaving_atom": 84}], "other_changing_bonds": [{"atoms": "O6–H24", "length_ang": 1.226, "bond_order": 0.4}, {"atoms": "O7–H20", "length_ang": 1.583, "bond_order": 0.16}, {"atoms": "O8–H24", "length_ang": 1.192, "bond_order": 0.43}]}, {"point": "intermediate 1", "what": "an intermediate with the bond broken and a new group on the centre", "molecules": "Si₅H₁₁O⁻ + H₃O⁺ + 2 H₂O", "free_energy_at_25_C_kJ_per_mol": {"ωB97M-V": 100.1, "PBE0-D3(BJ)": 97.1, "r²SCAN-D4": 93.3, "LC-ωPBE-D3(BJ)": 115.5, "CCSD(T)": 114.7, "ωB97M-V in C-PCM": 113.6}, "energy_without_thermal_terms_by_ωB97M-V_kJ_per_mol": 55.6, "centre": "Si3", "centre's_charge": 0.85, "centre's_neighbours": [{"atoms": "Si3–Si4", "group": "SiH₂(Si), which leaves", "length_ang": 4.179, "bond_order": 0, "charge": -0.3}, {"atoms": "Si3–Si2", "group": "SiH₂(Si)", "length_ang": 2.352, "bond_order": 0.96, "charge": 0.15, "angle_from_the_leaving_atom": 86}, {"atoms": "Si3–O8", "group": "OH", "length_ang": 1.676, "bond_order": 0.72, "charge": -0.88, "hydrogen_bonds_accepted": 1, "angle_from_the_leaving_atom": 44}, {"atoms": "Si3–H14", "group": "H", "length_ang": 1.485, "bond_order": 0.94, "charge": -0.15, "angle_from_the_leaving_atom": 150}, {"atoms": "Si3–H15", "group": "H", "length_ang": 1.488, "bond_order": 0.92, "charge": -0.17, "angle_from_the_leaving_atom": 89}]}, {"point": "saddle 2", "what": "Between the two ends of its descents, H21 moves from O6 to O8 and H24 moves from O8 to Si4.", "unstable_mode_per_cm": "1032i", "that_mode_mostly_changes": ["O8–H24", "Si4–H24"], "free_energy_at_25_C_kJ_per_mol": {"ωB97M-V": 102.4, "PBE0-D3(BJ)": 94.4, "r²SCAN-D4": 84.7, "LC-ωPBE-D3(BJ)": 110.5, "CCSD(T)": 116.7, "ωB97M-V in C-PCM": 113.9}, "energy_without_thermal_terms_by_ωB97M-V_kJ_per_mol": 71.3, "centre": "Si3", "centre's_charge": 0.84, "centre's_neighbours": [{"atoms": "Si3–Si4", "group": "SiH₂(Si), which leaves", "length_ang": 3.92, "bond_order": 0, "charge": -0.12}, {"atoms": "Si3–Si2", "group": "SiH₂(Si)", "length_ang": 2.357, "bond_order": 0.95, "charge": 0.14, "angle_from_the_leaving_atom": 92}, {"atoms": "Si3–O8", "group": "OH", "length_ang": 1.658, "bond_order": 0.76, "charge": -0.93, "hydrogen_bonds_accepted": 1, "angle_from_the_leaving_atom": 48}, {"atoms": "Si3–H14", "group": "H", "length_ang": 1.491, "bond_order": 0.92, "charge": -0.17, "angle_from_the_leaving_atom": 75}, {"atoms": "Si3–H15", "group": "H", "length_ang": 1.488, "bond_order": 0.93, "charge": -0.15, "angle_from_the_leaving_atom": 154}], "other_changing_bonds": [{"atoms": "Si4–H24", "length_ang": 1.874, "bond_order": 0.49}, {"atoms": "O6–H21", "length_ang": 1.065, "bond_order": 0.58}, {"atoms": "O8–H21", "length_ang": 1.425, "bond_order": 0.25}, {"atoms": "O8–H24", "length_ang": 1.207, "bond_order": 0.42}], "other_imaginary_modes_counted_as_real_per_cm": ["68i"]}, {"point": "the products' complex", "molecules": "Si₅H₁₂O + 3 H₂O", "free_energy_at_25_C_kJ_per_mol": {"ωB97M-V": -52.9, "PBE0-D3(BJ)": -35.6, "r²SCAN-D4": -47.7, "LC-ωPBE-D3(BJ)": -42.9, "CCSD(T)": -44.3, "ωB97M-V in C-PCM": -50.2}, "energy_without_thermal_terms_by_ωB97M-V_kJ_per_mol": -89.9, "centre": "Si3", "centre's_charge": 0.88, "centre's_neighbours": [{"atoms": "Si3–Si4", "group": "SiH₃(Si), which leaves", "length_ang": 5.73, "bond_order": 0, "charge": 0.4}, {"atoms": "Si3–Si2", "group": "SiH₂(Si)", "length_ang": 2.353, "bond_order": 0.96, "charge": 0.15}, {"atoms": "Si3–O8", "group": "OH", "length_ang": 1.659, "bond_order": 0.75, "charge": -0.9, "hydrogen_bonds_accepted": 1}, {"atoms": "Si3–H14", "group": "H", "length_ang": 1.49, "bond_order": 0.9, "charge": -0.17}, {"atoms": "Si3–H15", "group": "H", "length_ang": 1.485, "bond_order": 0.93, "charge": -0.16}]}], "barrier": {"at_25_C_kJ_per_mol": {"ωB97M-V": 116.2, "PBE0-D3(BJ)": 111.9, "r²SCAN-D4": 109.1, "LC-ωPBE-D3(BJ)": 125.3, "CCSD(T)": 136.1, "ωB97M-V in C-PCM": 128.0}, "range_over_the_methods_kJ_per_mol": 27.0, "that_range_as_percent_of_ωB97M-V's_barrier": 23, "by_ωB97M-V_it_runs": "from the separate reactants to saddle 1", "its_parts_by_ωB97M-V_kJ_per_mol": {"energy_in_a_vacuum": 134.7, "the_continuum": -59.7, "zero_point_energy": -4.6, "thermal_enthalpy": -1.1, "minus_T_times_entropy": 46.9}, "the_same_rise_by_the_structures'_B3LYP-D4_kJ_per_mol": 133.4}, "rates": [{"celsius": 25, "barrier_by_ωB97M-V_kJ_per_mol": 116.2, "log10_of_the_rate_per_second_in_pure_water": {"ωB97M-V": -7.6, "PBE0-D3(BJ)": -6.8, "r²SCAN-D4": -6.3, "LC-ωPBE-D3(BJ)": -9.2, "CCSD(T)": -11.0, "ωB97M-V in C-PCM": -9.6}}, {"celsius": 80, "barrier_by_ωB97M-V_kJ_per_mol": 125.7, "log10_of_the_rate_per_second_in_pure_water": {"ωB97M-V": -5.7, "PBE0-D3(BJ)": -5.1, "r²SCAN-D4": -4.7, "LC-ωPBE-D3(BJ)": -7.1, "CCSD(T)": -8.6, "ωB97M-V in C-PCM": -7.5}}, {"celsius": 160, "barrier_by_ωB97M-V_kJ_per_mol": 139.5, "log10_of_the_rate_per_second_in_pure_water": {"ωB97M-V": -3.9, "PBE0-D3(BJ)": -3.3, "r²SCAN-D4": -3.0, "LC-ωPBE-D3(BJ)": -5.0, "CCSD(T)": -6.3, "ωB97M-V in C-PCM": -5.3}}], "net_reaction": {"about": "That bond's reaction with the neutral reagent, between separate molecules in the continuum with no explicit water, each at 1 mol/L but for water, which is pure. Against eight measured equilibria, ωB97M-V's net reactions are 28 kJ/mol (109%) too favourable for the four in which HF replaces a borate's OH, and 6 (47%) off on average for the rest.", "smiles": "O + [SiH2]1[SiH2][SiH2][SiH2][SiH2]1 >> O[SiH2][SiH2][SiH2][SiH2][SiH3]", "free_energy_at_25_C_kJ_per_mol": {"ωB97M-V": -53.0, "PBE0-D3(BJ)": -34.1, "r²SCAN-D4": -46.5, "LC-ωPBE-D3(BJ)": -42.1, "CCSD(T)": -44.7, "ωB97M-V in C-PCM": -54.6}, "energy_without_thermal_terms_by_ωB97M-V_kJ_per_mol": -76.7}, "other_saddles_or_held_points": {"about": "These are the structures' own B3LYP-D4 energies, with no thermal terms, above the reactants' complex. None is on the paths above.", "list": [{"between": ["the reactants' complex", "an adduct"], "is_a_saddle": true, "energy_kJ_per_mol": 97.7, "changing_bonds_ang": ["Si–O 1.93", "O–H 1.56", "O–H 1.13", "O–H 1.31", "O–H 1.03"]}, {"between": ["intermediate 1", "an adduct"], "is_a_saddle": false, "energy_kJ_per_mol": 117.2, "changing_bonds_ang": ["Si–Si 3.82"]}, {"between": ["the products' complex", "an adduct"], "is_a_saddle": true, "energy_kJ_per_mol": 130.1, "changing_bonds_ang": ["Si–Si 3.10", "O–H 1.06", "O–H 1.46"]}]}, "starts_in_the_search": 8183, "series": ["SiH₂ in a ring of SiH₂, in which what changes is the ring's size", "SiH₂–SiH₂ in the ring SiH₂(SiH₂)₄ with each etchant"], "structures_ang": {"the separate cluster": ["Si -0.407 1.244 -1.464", "Si 0.150 1.816 0.748", "Si 1.301 -0.106 1.468", "Si 0.106 -1.907 0.516", "Si -1.144 -0.985 -1.268", "H 0.828 1.282 -2.296", "H -1.418 2.142 -2.084", "H 0.944 3.068 0.868", "H -1.100 1.974 1.542", "H 1.418 -0.213 2.947", "H 2.675 -0.083 0.892", "H -0.813 -2.508 1.521", "H 1.030 -2.972 0.040", "H -2.588 -0.993 -0.901", "H -0.983 -1.759 -2.528"], "the reactants' complex": ["Si -0.336 -3.000 0.302", "Si -1.490 -1.353 1.532", "Si -1.882 0.475 0.099", "Si -1.429 -0.272 -2.090", "Si -0.147 -2.242 -1.922", "O 1.441 3.533 0.810", "O 1.330 -0.272 0.252", "O 1.745 1.883 -1.371", "O 1.408 1.335 2.467", "H 1.007 -3.262 0.888", "H -1.089 -4.287 0.342", "H -0.724 -0.939 2.739", "H -2.793 -1.903 2.006", "H -1.021 1.632 0.453", "H -3.299 0.930 0.201", "H -2.715 -0.583 -2.778", "H -0.736 0.773 -2.896", "H -0.667 -3.267 -2.873", "H 1.274 -1.991 -2.283", "H 1.374 2.806 1.479", "H 0.578 3.974 0.832", "H 2.097 -0.862 0.190", "H 1.503 0.444 -0.410", "H 1.022 2.016 -2.004", "H 1.597 2.557 -0.661", "H 1.363 0.676 1.730", "H 0.589 1.203 2.968"], "saddle 1": ["Si -3.258 0.147 -0.540", "Si -0.973 0.277 -1.104", "Si 0.265 -1.265 0.158", "Si -1.061 0.300 2.353", "Si -3.238 -0.376 1.757", "O 3.073 -0.871 -2.006", "O 1.081 -2.239 -1.052", "O 2.770 1.435 -1.349", "O 1.819 1.940 1.040", "H -3.939 -0.862 -1.403", "H -3.914 1.458 -0.821", "H -0.486 1.660 -0.841", "H -0.775 0.046 -2.571", "H -0.545 -2.269 0.891", "H 1.506 -0.857 0.844", "H -1.319 1.774 2.610", "H -0.914 -0.195 3.779", "H -4.455 0.180 2.430", "H -3.385 -1.863 1.843", "H 2.314 -1.459 -1.666", "H 3.895 -1.218 -1.620", "H 0.527 -2.641 -1.740", "H 2.389 1.577 -0.420", "H 2.907 0.289 -1.645", "H 2.153 1.854 -1.973", "H 1.066 1.373 1.322", "H 2.495 1.808 1.723"], "intermediate 1": ["Si 0.654 2.452 -1.562", "Si -1.599 1.817 -1.333", "Si -2.019 -0.445 -1.821", "Si 2.011 -1.052 -0.900", "Si 2.047 1.188 -0.151", "O -1.028 0.819 2.563", "O -1.151 -1.609 1.725", "O -1.158 -1.505 -0.849", "O 1.166 -2.597 2.275", "H 0.736 3.926 -1.335", "H 1.030 2.224 -2.989", "H -2.063 2.106 0.054", "H -2.459 2.619 -2.254", "H -3.449 -0.773 -1.589", "H -1.697 -0.720 -3.248", "H 2.854 -1.661 0.222", "H 3.097 -0.960 -1.954", "H 3.340 1.940 -0.025", "H 1.424 1.315 1.208", "H -0.241 -2.027 1.947", "H -0.214 1.199 2.187", "H -1.125 -0.639 2.057", "H -1.219 -1.574 0.705", "H -0.136 -1.471 -0.969", "H -1.745 1.358 2.189", "H 1.776 -2.362 1.548", "H 1.170 -3.568 2.303"], "saddle 2": ["Si -1.888 -0.508 0.874", "Si -0.238 -2.183 0.991", "Si 1.933 -1.271 1.088", "Si 0.523 2.378 1.352", "Si -1.331 1.272 2.309", "O 1.230 0.201 -2.220", "O -0.589 2.066 -2.161", "O 2.098 0.057 0.108", "O 0.116 -2.048 -2.936", "H -3.217 -1.118 1.174", "H -1.949 -0.025 -0.536", "H -0.362 -3.104 -0.180", "H -0.464 -3.014 2.210", "H 2.197 -0.863 2.497", "H 2.950 -2.289 0.710", "H -0.184 3.273 0.350", "H 0.937 3.385 2.396", "H -2.567 2.070 2.579", "H -0.967 0.637 3.613", "H -1.458 1.646 -2.049", "H 1.611 0.104 -1.230", "H 0.514 0.922 -2.200", "H -0.458 2.574 -1.338", "H 1.596 1.039 0.598", "H 0.780 -0.670 -2.480", "H -0.063 -2.621 -2.171", "H -0.751 -1.910 -3.350"], "the products' complex": ["Si -2.784 -0.284 0.804", "Si -1.169 -0.562 2.485", "Si 0.281 1.289 2.577", "Si -0.762 -2.265 -1.795", "Si -1.784 -0.208 -1.317", "O 1.431 2.642 -1.154", "O 2.252 0.243 -2.249", "O 1.284 1.341 1.256", "O 2.461 -0.812 0.259", "H -3.534 0.978 1.064", "H -3.762 -1.407 0.835", "H -0.381 -1.797 2.218", "H -1.839 -0.723 3.807", "H 1.078 1.247 3.836", "H -0.488 2.559 2.566", "H -1.792 -3.338 -1.816", "H -0.076 -2.244 -3.114", "H -0.781 0.887 -1.358", "H -2.813 0.073 -2.358", "H 3.099 0.373 -2.701", "H 0.537 2.837 -1.475", "H 1.975 1.144 -1.950", "H 2.417 -0.539 -0.694", "H 1.723 0.495 0.944", "H 1.297 2.272 -0.249", "H 0.237 -2.606 -0.748", "H 1.895 -1.596 0.326"]}, "run_times": ["search by a learned potential (OrbMol-v2) plus a model of solvation (27 atoms): 577 s on 32 vCPUs (AMD EPYC).", "convergence of saddles, with the descents to their ends, by B3LYP-D4 in C-PCM water, in PySCF, 5 runs (27 atoms): 537 to 1,091 s each on 8 vCPUs (AMD EPYC, Intel Xeon).", "relaxation of the lowest candidates by B3LYP-D4 in C-PCM water, in PySCF, 4 runs (18 to 27 atoms): 215 to 562 s each on 8 vCPUs (AMD EPYC, Intel Xeon).", "vibrations by B3LYP-D4 in C-PCM water, in PySCF, 7 runs (15 to 27 atoms): 135 to 1,194 s each on 16 vCPUs (AMD EPYC, Intel Xeon).", "def2-TZVPD single points in PySCF, in four functionals in SMD water, and in ωB97M-V also in C-PCM and a vacuum, 12 runs (3 to 27 atoms): 18 to 990 s each on 4 vCPUs (AMD EPYC).", "search by a learned potential (OrbMol-v2) plus a model of solvation, 3 runs (12 to 18 atoms): 31 to 287 s each on 16 vCPUs (AMD EPYC).", "relaxation of the lowest candidates by B3LYP-D4 in C-PCM water, in PySCF, 3 runs (3 to 15 atoms): 17 to 133 s each on 4 vCPUs (AMD EPYC).", "vibrations by B3LYP-D4 in C-PCM water, in PySCF, 2 runs (3 to 12 atoms): 7 to 235 s each on 4 vCPUs (AMD EPYC, Intel Xeon).", "search by a learned potential (OrbMol-v2) plus a model of solvation (3 atoms): 10 s on 4 vCPUs (AMD EPYC)."]}